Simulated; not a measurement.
{"formula": "ZrZn5", "space_group": "P6/mmm", "property": "Bader charges", "method": {"name": "r²SCAN, with Bader's analysis of the density", "program": "our DFT code", "known_error": "In our tests on over 100 crystals, our DFT code's and VASP's mean charges of an element differed by 0.01 e in the median, and by about 0.3 e at most, in perchlorates, where our DFT code's match a calculation with all the electrons."}, "notes": ["A Bader charge is not an oxidation state: in a salt it's usually smaller, and in an alloy it also counts how the atoms share the space.", "Our own script averages the atoms' charges, and gives any maximum of the density on a bond between two like atoms of a non-metal or metalloid to those atoms.", "Electrons between the atoms, as in an electride, count as an atom's unless the density has a maximum there."], "structure": {"cell": {"a": 5.121, "c": 4.059}, "sites": [["Zr", "1a", 0, 0, 0], ["Zn", "2c", "1/3", "2/3", 0], ["Zn", "3g", 0.5, 0, 0.5]], "relaxed_in": "r²SCAN", "starting_structure": "a calculated one from the Alexandria database"}, "values": {"mean_charges_e": {"Zr": 1.44, "Zn": -0.29}, "mean_basin_volumes_Å3": {"Zr": 17.0, "Zn": 15.0}}, "ground_state": {"method": "r²SCAN", "program": "our DFT code", "energy_above_hull_meV_per_atom": 60, "magnetic_order": "none"}, "run_times": {"this_property": ["Our DFT code, r²SCAN single point with Bader charges (6 atoms, 1,200 k-points): 20 s on 4 vCPUs (Intel Xeon)."]}}